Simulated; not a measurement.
{"formula": "Bi(AsF6)F2", "space_group": "P2_1/m", "property": "lattice thermal conductivity", "of": {"temperature_K": 300}, "method": {"name": "harmonic phonons by finite displacements in r²SCAN+rVV10", "program": "Our DFT code for the forces and phonopy 4.13 for the interpolation, with our own scripts for the force constants and sums", "known_error": "In our tests of r²SCAN, 11 of 136 crystals with a measured structure had an imaginary mode, and in 7 crystals whose lowest mode was at 20i to 73i cm⁻¹, VASP's lay within 9 cm⁻¹ of it."}, "notes": ["Wavevectors q are in the reciprocal axes of the conventional cell.", "The vibrations are calculated without spin–orbit coupling, which can shift them with such heavy atoms.", "The remaining notes are on the crystal's structure and ground state.", "Without spin–orbit coupling, the gap in r²SCAN+rVV10 of a compound of Pb, Bi or Po can be far wider than the real one, as it is in PbTe and Bi₂Te₃.", "With spin–orbit coupling a gap in r²SCAN+rVV10 is usually too narrow, so it needn't be nearer the real one than the gap without."], "caution": "Some of these results are doubtful; see the notes after them.", "structure": {"cell": {"a": 6.551, "b": 6.007, "c": 7.313, "beta": 109.21}, "sites": [["Bi", "2e", 0.0886, 0.25, 0.4008], ["As", "2e", 0.6837, 0.25, 0.8147], ["F", "2e", 0.4809, 0.25, 0.91], ["F", "2e", 0.5051, 0.25, 0.575], ["F", "2e", 0.8786, 0.25, 0.048], ["F", "2e", 0.9002, 0.25, 0.7224], ["F", "4f", 0.1824, 0.5163, 0.626], ["F", "4f", 0.3067, 0.0383, 0.1907]], "relaxed_in": "r²SCAN+rVV10", "starting_structure": "a guess, made by putting other elements into another crystal's structure, and relaxing or resizing it with learned potentials"}, "values": {"conductivity_W_per_m_K": null}, "ground_state": {"method": "r²SCAN+rVV10", "program": "our DFT code", "energy_above_hull_meV_per_atom": 0, "magnetic_order": "none"}, "notes_on_the_results": {"notes": ["No conductivity was calculated, since the Boltzmann equation needs every phonon to be real.", "There are imaginary modes at 4 of the 8 wavevectors that were calculated. The lowest calculated mode is 55i cm⁻¹ at q = (1/2, 0, 1/2). It has 80% of its kinetic energy on F and 13% on As. F moves furthest. So the crystal would distort at 0 K, unless zero-point motion prevents it. Heat can make such a structure stable, which harmonic phonons can't show."]}, "run_times": {"this_property": ["Our DFT code, r²SCAN+rVV10 single point (20 atoms, 48 k-points): 20 s on 4 vCPUs (AMD EPYC).", "Our DFT code, r²SCAN+rVV10 single point, 150 runs: from 7 s (20 atoms, 48 k-points) to 24 s (40 atoms, 24 k-points) on 16 vCPUs (AMD EPYC), summing to 39 min.", "Our DFT code, r²SCAN DFPT permittivity and Born charges with their ground state (20 atoms, 36 k-points, further k-points of its own for the field's response): 14 s on 16 vCPUs (AMD EPYC).", "phonopy, phonon spectrum and thermal properties from given force constants (20 atoms): 7 s on 4 vCPUs (AMD EPYC).", "phonopy, phonon density of states from given force constants (20 atoms): 3 s on 4 vCPUs (AMD EPYC).", "Together these used 10 vCPU-hours."]}}